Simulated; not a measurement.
{"formula": "IrV3O9", "space_group": "C2/c", "property": "band gap under pressure", "method": {"name": "r²SCAN+U (U = 1 eV on V), from cells of slightly less and more volume with the shape and atoms relaxed, at 0 K", "program": "dft", "known_error": "In our tests of r²SCAN on nine mostly stiff crystals without moments, the gap's dE/d ln V was on average 1.0 eV from the measured one and its dE/dP 7 meV per GPa, though a soft crystal's error per GPa can be many times that."}, "notes": ["The slopes leave out spin–orbit coupling, which can change them.", "The remaining notes are on the crystal's structure and ground state.", "In our tests on oxides, the gap in r²SCAN with a U missed measured ones by 0.5 eV on average, and was about as often too wide as too narrow."], "structure": {"cell": {"a": 14.066, "b": 6.984, "c": 10.05, "beta": 125.99}, "sites": [["Ir", "4c", 0.25, 0.25, 0], ["V", "4e", 0, 0.4751, 0.25], ["V", "8f", 0.1223, 0.1002, 0.1815], ["O", "4a", 0, 0, 0], ["O", "8f", 0.0734, 0.3271, 0.1958], ["O", "8f", 0.1023, 0.3916, 0.9099], ["O", "8f", 0.1619, 0.0391, 0.8421], ["O", "8f", 0.2319, 0.1254, 0.1618]], "relaxed_in": "r²SCAN+U (U = 1 eV on V)", "starting_structure": "a calculated one from the Alexandria database"}, "values": {"gap_slope_with_pressure_meV_per_GPa": -54.4, "gap_slope_with_log_volume_eV": 2.45, "least_direct_gap_slope_with_log_volume_eV": 2.03, "hydrostatic_bulk_modulus_GPa": 45.1}, "ground_state": {"method": "r²SCAN+U", "program": "dft", "energy_above_hull_meV_per_atom": 17, "band_gap_eV": 0.79, "band_gap_with_spin_orbit_eV": 0.72, "magnetic_order": "none"}, "notes_on_the_results": {"notes": ["With 2% less and more volume (steps of 0.02 in ln V), and the shape and atoms relaxed, the pressure changes by +0.90 and −0.91 GPa, which is a bulk modulus of 45.1 GPa. Each 1% of volume changes a by 0.48%, b by 0.10% and c by 0.47%, and the angles too.", "The r²SCAN+U gap changes by −48 meV when squeezed and by +50 meV when stretched, so dE/d ln V is 2.45 eV and dE/dP is −54.4 meV per GPa.", "The least direct gap changes by −40 meV when squeezed and by +42 meV when stretched, so its dE/d ln V is 2.03 eV and its dE/dP is −45.1 meV per GPa."]}, "run_times": {"this_property": ["r²SCAN+U relaxation in a fixed cell, 9 runs (26 atoms, 108 k-points): from 13 s (3 steps) to 95 s (4 steps) on 16 vCPUs, summing to 5.5 min.", "r²SCAN+U single point with band energies, 3 runs (26 atoms, 108 k-points): from 15 s to 18 s (both of those: bands at 29 k-points) on 16 vCPUs (AMD EPYC), summing to 49 s.", "Together these used 1.7 vCPU-hours."]}}